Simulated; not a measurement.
{"film": "organosilicate glass (SiCOH) with CH₂ as a quarter of its bridges", "guest": "Ge", "method": "Plane-wave PAW DFT in our DFT code, at Γ, in fixed periodic cells with one added atom of the guest. Many starts were proposed by a learned potential, and r²SCAN found every structure here, with a cutoff of 330 eV, coarse grids and a held total spin. Energies are single points at those structures, with a free spin and the program's search for lower electronic states, in r²SCAN, r²SCAN+rVV10 and PBEsol at 570 eV, and in HSE06 and DD-PBE0 at 510 eV. (The cutoffs are smooth, and the program's warnings quote their upper ends, 10% higher.) Another method may prefer another site, spin or path than r²SCAN's. DD-PBE0 is PBE0 with 1/ε∞ of exact exchange, here 0.44. A full shell with a wide gap was tested for a magnetic state only in r²SCAN. There is no spin–orbit coupling, and no thermal or zero-point term. A cell's highest filled and lowest empty Kohn–Sham levels are given where they lie at the guest, shifted for its images, which can put them outside the gap.", "cells": "The film is modelled by 5 periodic cells, with no surface, which were chosen from 12 for a low energy and a wide gap. Each was built from chosen groups, with no dangling bond, by Wooten, Winer and Weaire's bond switching on our own rough springs, at a chosen 1.75 g/cm³, so its chemistry is assumed, and a deposited film has more defects. The learned potential PET-MAD-S 1.6 then relaxed each, with or without a brief anneal, and kept whichever of 50 or more local disturbances lowered it, and r²SCAN+rVV10 relaxed it to zero stress. This record uses 3 of them.", "check_against_measurements": "We found no measured energy of solution or charge level to check these against. Ten ions' bonds in silica, two silicate glasses and As₂Se₃ were a mean of 3.7% from those in X-ray absorption, and mostly too long, which missed our mark of 3%. The measured ions have compensating charges nearby, which these lack, and six are in a glass of another composition.", "known_errors": "Cells scatter by a median 0.14 eV, and in 10 trials another seed's first search moved the stablest energy by a mean of 0.15 eV (each about 6% of a typical one), and at worst by 0.65 eV. In cells four times as large, 9 energies at charge +1 moved by a mean of 0.02 eV (about 1%), 16 at +2 by 0.10 eV (2%), and 10 at higher charges by 0.25 eV (5%), and at worst by 0.53 eV. About a tenth of charged sites have a potential that is centred away from the guest, and can be further off. VASP's r²SCAN, at the same structures, differed from 21 energies of solution by a mean of 0.04 eV (1.5%). A search twice as hard found a site over 0.1 eV lower for 16 of 81 charges, and ended that much higher for 3. Real films have rarer and deeper sites, and other defects, than a few small cells do, and their density may differ.", "film_alone": {"atoms_in_a_cell": {"Si": 32, "C": 16, "O": 48, "H": 32}, "density_g_per_cm3": 1.85, "r²SCAN_permittivity_at_Γ_as_a_median_of_three_cells": {"static": 3.51, "optical": 2.25}, "gap_at_Γ_eV": {"r²SCAN": 5.6, "r²SCAN+rVV10": 5.43, "PBEsol": 5.04, "HSE06": 6.34, "DD-PBE0": 8.67}}, "definitions": "An energy of solution is that of moving one atom from its own crystal (diamond-type Ge, relaxed in each semilocal method on a dense mesh), or from the vacuum, to the lowest site found in a cell. Any electrons go to or from the middle of that method's gap. A real contact sets another Fermi level, and each eV higher adds the charge × 1 eV, so a negative energy needn't mean that the metal dissolves. A charge is the whole cell's, and needn't be the guest's oxidation state. Its images are corrected by Kumagai and Oba's scheme. Charges from 0 to +3 were tried. A learned potential relaxed over 100 starts in a cell, in its voids and its bonds, and at each charge r²SCAN relaxed the lowest few and some others. The guest replaces no atom, so a slow reaction with the film could end lower. A charge has values only if r²SCAN leaves no loose electron, hole or spin in the film in at least half of the cells, though the film's own bonds may take up or give a pair of electrons. A level under 0 or over the gap lies in a band. Two of the film's atoms count as bonded up to 0.33 Å over their covalent radii's sum, unless both are Si, Ge, B or P and they share two or more N, O or C neighbours. A bond is listed as broken or made only if their distance also changes by over 0.5 Å, and a metal's contacts with metals, Si or Ge aren't listed.", "stablest_charge_at_mid-gap": {"r²SCAN": "0", "r²SCAN+rVV10": "0", "PBEsol": "0", "HSE06": "0", "DD-PBE0": "0"}, "its_mean_energy_of_solution_eV": {"from_its_crystal": {"r²SCAN": 2.06, "r²SCAN+rVV10": 1.97, "PBEsol": 2.07}, "from_the_free_atom": {"r²SCAN": -1.82, "r²SCAN+rVV10": -2.09, "PBEsol": -2.08, "HSE06": -1.55, "DD-PBE0": -1.55}}, "references'_moments_μB": {"the_free_atom": 2.0}, "mean_charge_levels_over_the_valence_edge_eV": {"r²SCAN": {"+2/+1": 0.95, "+1/0": 1.44}, "r²SCAN+rVV10": {"+2/+1": 0.95, "+1/0": 1.45}, "PBEsol": {"+2/+1": 1.06, "+1/0": 1.29}, "HSE06": {"+2/+1": 1.6, "+1/0": 2.11}, "DD-PBE0": {"+2/+1": 2.85, "+1/0": 3.39}}, "methods_agree_on": {"the_stablest_charge": true, "the_sign_from_its_crystal": true, "the_sign_from_the_free_atom": true}, "by_charge": {"0": {"mean_from_its_crystal_eV": {"r²SCAN": 2.06, "r²SCAN+rVV10": 1.97, "PBEsol": 2.07}, "mean_from_the_free_atom_eV": {"r²SCAN": -1.82, "r²SCAN+rVV10": -2.09, "PBEsol": -2.08, "HSE06": -1.55, "DD-PBE0": -1.55}, "r²SCAN_lowest_sites": {"cell 1": {"from_its_crystal_eV": 2.14, "film's_bonds_changed": {"broken": {"C–H": 1}}, "neighbours_Å": "H 1.59, C 2.06", "guest's_Bader_charge_e": 0.9, "cell's_moment_μB": 0, "highest_filled_level": {"over_the_film's_valence_edge_eV": 1.42, "share_on_the_guest": 0.49}, "lowest_empty_level": {"over_the_film's_valence_edge_eV": 4.78, "share_on_the_guest": 0.57}, "atoms_within_3.6_Å_of_the_guest_xyz": "H -0.19 1.46 0.61; C -1.71 0.11 -1.15; H -1.67 -0.77 -1.80; O -0.82 -0.45 2.41; O 0.23 1.96 -2.10; Si -1.40 1.65 -2.14; O 2.88 0.98 1.16; Si -3.33 0.12 -0.27; O -3.10 0.42 1.33; Si -2.47 -0.47 2.52; O 1.65 -0.27 3.16"}, "cell 2": {"from_its_crystal_eV": 1.81, "film's_bonds_changed": {"broken": {"C–H": 2}}, "neighbours_Å": "H 1.52, H 1.53, C 1.97, C 2.01", "guest's_Bader_charge_e": 1.47, "cell's_moment_μB": 0, "atoms_within_3.6_Å_of_the_guest_xyz": "H 0.91 0.37 -1.16; H 0.74 0.19 1.32; C -1.35 1.43 -0.17; C -0.33 -1.98 -0.12; H -0.66 2.28 -0.13; H -0.24 -2.29 0.93; H -0.82 -0.65 -2.47; O 2.40 -1.58 -0.54; Si 1.20 -2.60 -0.93; O -2.28 0.23 2.17; Si -1.99 1.52 -1.93; Si -2.47 1.62 1.29; C -1.28 0.15 -3.04; Si -1.87 -2.84 -0.73"}, "cell 3": {"from_its_crystal_eV": 2.22, "film's_bonds_changed": {"broken": {"C–H": 1}}, "neighbours_Å": "H 1.59, C 2.04, O 2.37", "guest's_Bader_charge_e": 0.86, "cell's_moment_μB": 0, "highest_filled_level": {"over_the_film's_valence_edge_eV": 1.33, "share_on_the_guest": 0.49}, "lowest_empty_level": {"over_the_film's_valence_edge_eV": 4.77, "share_on_the_guest": 0.48}, "atoms_within_3.6_Å_of_the_guest_xyz": "H -0.08 -0.38 1.54; C 1.02 1.74 0.32; O 2.27 -0.65 0.16; H 1.00 2.34 -0.60; H -1.51 2.27 -0.55; H 1.48 -1.47 -1.91; Si 2.66 0.95 0.57; H -2.66 1.52 0.56; Si 0.65 2.77 1.78; C -2.47 2.42 -0.03; H 0.15 -2.21 -2.79; O 0.32 1.82 3.06"}}}, "+1": {"mean_from_its_crystal_eV": {"r²SCAN": 3.41, "r²SCAN+rVV10": 3.24, "PBEsol": 3.3}, "mean_from_the_free_atom_eV": {"r²SCAN": -0.46, "r²SCAN+rVV10": -0.82, "PBEsol": -0.85, "HSE06": -0.49, "DD-PBE0": -0.6}, "r²SCAN_lowest_sites": {"cell 1": {"from_its_crystal_eV": 3.43, "charge_correction_in_that_eV": 0.45, "film's_bonds_changed": "none", "neighbours_Å": "O 2.18, O 2.20", "guest's_Bader_charge_e": 0.77, "cell's_moment_μB": 1.0, "guest's_Hirshfeld_moment_μB": 0.78, "highest_filled_level": {"over_the_film's_valence_edge_eV": 1.25, "share_on_the_guest": 0.73}, "lowest_empty_level": {"over_the_film's_valence_edge_eV": 3.29, "share_on_the_guest": 0.68}, "atoms_within_3.6_Å_of_the_guest_xyz": "O -0.38 0.98 1.92; O 1.43 -1.55 0.64; O -1.03 2.69 0.11; H -1.18 -2.77 0.46; Si -0.37 2.65 1.61; Si 0.81 -2.58 1.88; O 2.89 -0.74 -1.44; Si 2.92 -1.63 -0.09; Si -0.27 0.22 3.43"}, "cell 2": {"from_its_crystal_eV": 3.39, "charge_correction_in_that_eV": 0.46, "film's_bonds_changed": "none", "neighbours_Å": "O 2.07, O 2.08", "guest's_Bader_charge_e": 0.77, "cell's_moment_μB": 1.0, "guest's_Hirshfeld_moment_μB": 0.73, "highest_filled_level": {"over_the_film's_valence_edge_eV": 1.01, "share_on_the_guest": 0.69}, "lowest_empty_level": {"over_the_film's_valence_edge_eV": 2.97, "share_on_the_guest": 0.63}, "atoms_within_3.6_Å_of_the_guest_xyz": "O 0.44 0.36 -1.99; O 1.97 0.65 0.19; H -0.76 -0.71 2.76; H -0.89 1.04 2.62; Si 0.18 2.02 -2.32; Si 2.97 -0.51 0.89; Si 1.10 -0.85 -2.94; H 0.31 3.24 -0.22; C 1.04 2.99 -1.00; C -0.55 0.23 3.28; O 0.38 -2.21 -2.47; Si 2.51 2.19 -0.28; O -1.40 2.14 -2.14; H 1.63 -1.79 2.50; H -1.52 -3.13 0.28; C 2.26 -0.90 2.55; O 3.07 -1.72 -0.18"}, "cell 3": {"from_its_crystal_eV": 3.42, "charge_correction_in_that_eV": 0.45, "film's_bonds_changed": "none", "neighbours_Å": "O 2.14, O 2.18", "guest's_Bader_charge_e": 0.77, "cell's_moment_μB": 1.0, "guest's_Hirshfeld_moment_μB": 0.76, "highest_filled_level": {"over_the_film's_valence_edge_eV": 1.12, "share_on_the_guest": 0.73}, "lowest_empty_level": {"over_the_film's_valence_edge_eV": 3.12, "share_on_the_guest": 0.67}, "atoms_within_3.6_Å_of_the_guest_xyz": "O 1.81 -0.58 0.98; O 0.41 2.14 0.11; H -1.64 -1.92 -1.93; Si 0.30 2.66 1.72; O 2.67 1.51 -0.95; O 1.55 -2.79 -0.56; Si 1.56 2.67 -0.99; O 1.32 1.66 2.47; Si 2.47 -2.11 0.59; Si 2.26 0.33 2.41; O -3.29 -0.59 0.21; O -1.20 2.34 2.15; H 2.02 -0.81 -2.67"}}}, "+2": {"mean_from_its_crystal_eV": {"r²SCAN": 5.26, "r²SCAN+rVV10": 5.0, "PBEsol": 4.76}, "mean_from_the_free_atom_eV": {"r²SCAN": 1.39, "r²SCAN+rVV10": 0.94, "PBEsol": 0.61, "HSE06": 1.08, "DD-PBE0": 0.89}, "r²SCAN_lowest_sites": {"cell 1": {"from_its_crystal_eV": 5.14, "charge_correction_in_that_eV": 1.76, "film's_bonds_changed": "none", "neighbours_Å": "O 2.12, O 2.22, O 2.26, O 2.31", "guest's_Bader_charge_e": 1.42, "cell's_moment_μB": 0, "lowest_empty_level": {"over_the_film's_valence_edge_eV": 2.34, "share_on_the_guest": 0.57}, "atoms_within_3.6_Å_of_the_guest_xyz": "O 0.82 1.95 0.19; O 0.41 0.56 2.11; O -1.46 1.57 -0.72; O 1.29 0.13 -1.92; O 2.69 -0.68 0.07; O -2.06 -0.02 1.96; Si -0.26 2.71 -0.85; Si 1.20 2.00 1.84; Si 2.41 -1.06 -1.51; Si -0.89 0.12 3.07; O -3.22 -0.28 -0.29; O 1.57 -2.44 -1.49; H -1.25 -2.63 1.48; O -1.03 -2.83 -1.55; Si -3.04 -1.08 1.13; Si -3.14 1.28 -0.74; O 0.38 2.57 -2.31; Si 1.45 1.48 -2.94"}, "cell 2": {"from_its_crystal_eV": 5.37, "charge_correction_in_that_eV": 1.72, "film's_bonds_changed": "none", "neighbours_Å": "O 1.99, O 2.07, O 2.11", "guest's_Bader_charge_e": 1.44, "cell's_moment_μB": 0, "lowest_empty_level": {"over_the_film's_valence_edge_eV": 1.27, "share_on_the_guest": 0.63}, "atoms_within_3.6_Å_of_the_guest_xyz": "O -0.88 0.57 -1.69; O -0.67 1.95 0.19; O 1.72 0.14 -1.22; Si -0.84 2.26 -1.48; H 1.41 -2.46 0.75; Si 2.40 -1.46 -1.29; C 2.40 -2.14 0.41; H 2.75 -1.36 1.10; Si -1.75 -0.39 -2.77; Si 2.30 1.70 -1.79; Si -0.93 3.04 1.46; O -2.89 -0.96 -1.81; C 0.78 2.77 -2.13; O 1.47 -2.31 -2.31"}, "cell 3": {"from_its_crystal_eV": 5.27, "charge_correction_in_that_eV": 1.81, "film's_bonds_changed": "none", "neighbours_Å": "O 1.95, O 2.07, O 2.15", "guest's_Bader_charge_e": 1.42, "cell's_moment_μB": 0, "lowest_empty_level": {"over_the_film's_valence_edge_eV": 1.5, "share_on_the_guest": 0.59}, "atoms_within_3.6_Å_of_the_guest_xyz": "O 1.05 -0.71 1.48; O 1.60 1.21 -0.52; O -0.38 2.03 0.59; H 1.27 -1.11 -2.20; Si 0.73 2.65 -0.51; O 0.78 -2.91 -0.05; Si 1.71 -2.31 1.12; Si 1.50 0.23 2.95; O 0.52 1.53 2.92; Si 2.81 0.75 -1.65; C 2.34 -0.90 -2.26; O -0.03 2.83 -1.89; Si -0.52 2.53 2.21; H -2.43 -2.04 -1.40"}}}}, "charges_with_no_value": {"+3": "In r²SCAN a hole lies in the film, or in a new bond between its anions, in most or all of the cells."}, "doubts": ["Some of these results are doubtful; see the notes after them."], "notes_on_the_results": {"doubts": ["No lower charge than the stablest was tried."]}, "run_times": ["the guest's starting places, by geometry alone, 3 runs: 14 s each on 4 vCPUs (AMD EPYC).", "relaxations with a learned potential, and not DFT, 24 runs (129 atoms): 5 to 31 s each on one shared H100.", "relaxations at each charge, in r²SCAN at the searches' cutoff, in our DFT code, 3 runs (129 atoms): 2,065 to 2,351 s each on 8 vCPUs (Intel Xeon).", "single points in r²SCAN, then r²SCAN+rVV10, then PBEsol, with the search for lower states, in our DFT code, 12 runs (128 to 129 atoms): 62 to 489 s each on 8 vCPUs (AMD EPYC, AMD EPYC 9755, Intel Xeon).", "single points in HSE06, then DD-PBE0, with the search for lower states, in our DFT code, 3 runs (128 atoms): 14 to 16 s each on one H200.", "single points in HSE06, then DD-PBE0, with the search for lower states, in our DFT code, 9 runs (129 atoms): 15 to 43 s each on one H100.", "relaxations of the film with the guest taken out, in r²SCAN at the searches' cutoff, in our DFT code, 3 runs (128 atoms): 163 to 276 s each on 4 vCPUs (AMD EPYC, AMD EPYC 9755).", "relaxations at each charge, in r²SCAN at the searches' cutoff, in our DFT code (129 atoms): 143 s on 4 vCPUs (AMD EPYC 9755).", "the free atom in r²SCAN, in our DFT code (1 atoms): 193 s on 8 vCPUs (AMD EPYC).", "the free atom in r²SCAN+rVV10, in our DFT code (1 atoms): 156 s on 8 vCPUs (AMD EPYC).", "the free atom in PBEsol, in our DFT code (1 atoms): 48 s on 8 vCPUs (AMD EPYC).", "the free atom in HSE06, in our DFT code (1 atoms): 116 s on 8 vCPUs (AMD EPYC).", "the free atom in DD-PBE0, in our DFT code (1 atoms): 179 s on 8 vCPUs (AMD EPYC).", "the guest's own crystal, relaxed in r²SCAN, in our DFT code (2 atoms): 9 s on 8 vCPUs (AMD EPYC).", "the guest's own crystal, relaxed in r²SCAN+rVV10, in our DFT code (2 atoms): 16 s on 8 vCPUs (AMD EPYC).", "the guest's own crystal, relaxed in PBEsol, in our DFT code (2 atoms): 8 s on 8 vCPUs (AMD EPYC)."]}